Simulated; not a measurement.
{"formula": "Sc3Ni2Cu", "space_group": "P-3m1", "property": "relaxed structure and formation energy", "method": {"name": "r²SCAN", "program": "dft", "known_error": "On alloys and other crystals with few anions or none in our tests, it missed measured formation enthalpies by 0.05 eV per atom and volumes by 1.5% on average. Its competing phases and elements may have used any of our builds. Put on one zero, their energies agreed within 0.13 meV per atom in nine of ten, but about one magnetic run in fifty ended in another state."}, "notes": ["A learned potential took the relaxation's first steps, and DFT finished it. No distortion of lower symmetry was looked for, except any that an order of spins or orbitals brings, so the crystal may be unstable against one.", "The hull is built from a list of measured and predicted phases of these elements, in the same method. Most of those were relaxed by a learned potential and then loosely by DFT, which in a few left the potential's cell as it was.", "In our tests the cohesive energies of 22 transition metals missed by 0.4 eV per atom on average, and a compound carries its elements' errors in proportion.", "The states at the Fermi level are averaged over about 0.1 eV.", "A label such as Sc1 counts that element's sites, in the structure's order.", "The formation energy is relative to hcp Sc (ferromagnetic in r²SCAN, unlike the real metal; the moments lower that metal by about 40 meV per Sc atom), ferromagnetic fcc Ni and fcc Cu."], "caution": "Some of these results are doubtful; see the notes after them.", "structure": {"cell": {"a": 4.49, "c": 11.008}, "sites": [["Sc", "2c", 0, 0, 0.2456], ["Sc", "2d", "1/3", "2/3", 0.0803], ["Sc", "2d", "1/3", "2/3", 0.584], ["Ni", "1a", 0, 0, 0], ["Ni", "1b", 0, 0, 0.5], ["Ni", "2d", "1/3", "2/3", 0.8352], ["Cu", "2d", "1/3", "2/3", 0.3334]], "relaxed_in": "r²SCAN", "before_relaxation": {"source": "a calculated one from the Alexandria database", "space_group": "P-3m1", "cell": {"a": 4.519, "c": 11.089}, "sites": [["Sc", "2c", 0, 0, 0.2453], ["Sc", "2d", "1/3", "2/3", 0.0801], ["Sc", "2d", "1/3", "2/3", 0.5839], ["Ni", "1a", 0, 0, 0], ["Ni", "1b", 0, 0, 0.5], ["Ni", "2d", "1/3", "2/3", 0.8345], ["Cu", "2d", "1/3", "2/3", 0.3334]]}}, "values": {"formation_energy_eV_per_atom": -0.398, "energy_above_hull_meV_per_atom": 3, "cohesive_energy_eV_per_atom": 4.61, "band_gap_eV": 0.0, "states_at_fermi_level_per_eV_per_atom": 0.7, "unenhanced_sommerfeld_coefficient_mJ_per_K2_per_mol_of_atoms": 1.64, "density_g_per_cm3": 5.46, "volume_Å3_per_atom": 16.02, "magnetic_order": "none", "dimensions_of_bonding": 3, "is_polar": false, "nearest_neighbours_Å": {"Sc–Ni": 2.7, "Sc–Cu": 2.75}, "neighbours": {"Sc1": "5 Ni (1 at 2.70, 3 at 2.74 and 1 at 2.80 Å), 3 Cu at 2.77 Å and 6 Sc (3 at 3.17 and 3 at 3.20 Å)", "Sc2": "7 Ni (1 at 2.70, 3 at 2.74 and 3 at 2.75 Å), 1 Cu at 2.79 Å and 6 Sc (3 at 3.14 and 3 at 3.17 Å)", "Sc3": "4 Cu (3 at 2.75 and 1 at 2.76 Å), 4 Ni (3 at 2.75 and 1 at 2.76 Å) and 6 Sc (3 at 3.18 and 3 at 3.20 Å)", "Ni1": "8 Sc (2 at 2.70 and 6 at 2.74 Å) and 6 Ni at 3.16 Å", "Ni2": "8 Sc (6 at 2.75 and 2 at 2.80 Å) and 6 Cu at 3.18 Å", "Ni3": "8 Sc at 2.70 to 2.76 Å, 3 Ni at 3.16 Å and 3 Cu at 3.19 Å", "Cu": "8 Sc at 2.75 to 2.79 Å and 6 Ni (3 at 3.18 and 3 at 3.19 Å)"}, "lowest_mixture_of_other_formulas": [{"formula": "Sc4Ni3Cu", "space_group": "P4/mmm", "share_of_atoms": 0.889, "formation_energy_eV_per_atom": -0.418, "structure_is_from": "Alexandria"}, {"formula": "ScCu", "space_group": "Pm-3m", "share_of_atoms": 0.111, "formation_energy_eV_per_atom": -0.27, "structure_is_from": "the Materials Project"}], "energy_above_that_mixture_meV_per_atom": 3}, "notes_on_the_results": {"notes": ["Another structure of this formula, one from Alexandria in space group P4/mmm, lies 4 meV per atom below the crystal, which counts as a tie, and has nearly the same volume.", "No lower state came from starting with parallel or opposed spins."]}, "run_times": {"relaxation_and_ground_state": ["The learned potential PET-OMat, first guess at the structure, which DFT may not use (12 atoms): 7 s on 4 vCPUs (AMD EPYC).", "r²SCAN single point, 9 runs (12 atoms): from 11 s (256 k-points, light settings) to 73 s (243 k-points, spin-polarised, light settings) on 4 vCPUs (Intel Xeon), summing to 5.0 min.", "r²SCAN single point, 3 runs (24 atoms, 128 k-points, spin-polarised, light settings): 20 to 80 s each on 16 vCPUs, summing to 2.3 min.", "r²SCAN relaxation (12 atoms, 243 k-points, 4 steps): 5 s on 16 vCPUs (AMD EPYC).", "r²SCAN single point with band energies (12 atoms, 243 k-points, bands at 139 k-points): 6 s on 16 vCPUs (AMD EPYC).", "Together these used 60 vCPU-minutes."]}}